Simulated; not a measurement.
{"formula": "Ca5As4", "space_group": "Cmce", "property": "orbital make-up of the electronic states", "method": {"name": "r²SCAN+rVV10, with Löwdin's projections of the states", "program": "our DFT code", "known_error": "In our tests on 61 crystals, our DFT code and VASP agreed within 0.05 eV on a centre and 1 point on a share nine times in ten, but another choice of orbitals often changes a share by 10 to 60% of itself, and typically moves a centre by 0.1 eV, or by 0.3 for an early metal's d and 0.7 for a metal's p."}, "notes": ["Our DFT code projects the states on free atoms' orbitals, made orthogonal by Löwdin's method, and our own script averages over energy, so counts and shares are approximate.", "A shell's centre is the mean energy of the middle 80% of its filled states, over all its element's atoms, and its marks are the means around their 10% and 90% points. Its count includes its share of the bonds, so a formally empty shell has one too.", "Energies are from the valence-band top, and states are counted down to −17 eV. A shell may have gaps between its marks, so its centre is a mean and needn't be a level. Weight in a distant band can pull a mark far out, and the centre too.", "The shares of the highest filled and the lowest empty state are means over any states that are degenerate with them. Those within 0.3 eV can differ, since a flatter band nearby can outweigh that state.", "The rest of the states lies in shells that aren't named, such as most elements' outer s, or in no orbital, as between the atoms. Most metals' empty p shells aren't projected on, so their neighbours' counts and shares take in part of that weight.", "The empty d shell of Ca is projected on for the shares, and not for the counts.", "The d shell of Ca is wide enough to take in part of the neighbours' states, so its weight in the filled states can be too high."], "caution": "The crystal's structure or ground state is in some doubt; see the notes after the results.", "structure": {"cell": {"a": 15.214, "b": 7.676, "c": 7.705}, "sites": [["Ca", "4a", 0, 0, 0], ["Ca", "16g", 0.1469, 0.1686, 0.3364], ["As", "8d", 0.1971, 0, 0], ["As", "8f", 0, 0.1155, 0.6155]], "relaxed_in": "r²SCAN+rVV10", "starting_structure": "a calculated one from the Open Quantum Materials Database"}, "values": {"filled_shells": {"As 4s": {"electrons_per_atom": 1.8, "centre_eV": -10.09, "lower_mark_eV": -12.2, "upper_mark_eV": -8.7}, "As 4p": {"electrons_per_atom": 4.7, "centre_eV": -2.04, "lower_mark_eV": -3.9, "upper_mark_eV": -0.7}}, "shares_within_0.3_eV_of_the_valence_band_top_percent": {"As 4p": 79, "Ca 3d": 16, "As 4s": 1, "the rest": 4}, "shares_within_0.3_eV_of_the_conduction_band_bottom_percent": {"As 4p": 41, "Ca 3d": 41, "As 4s": 7, "the rest": 11}, "shares_of_the_highest_filled_state_percent": {"As 4p": 79, "Ca 3d": 19, "the rest": 2}, "shares_of_the_lowest_empty_state_percent": {"As 4p": 40, "Ca 3d": 39, "As 4s": 9, "the rest": 13}}, "ground_state": {"method": "r²SCAN+rVV10", "program": "our DFT code", "energy_above_hull_meV_per_atom": 0, "magnetic_order": "none"}, "notes_on_the_results": {"notes": ["The remaining notes are on the crystal's structure and ground state.", "In r²SCAN+rVV10, a gap as narrow as this crystal's is often half the real one, or less."]}, "run_times": {"this_property": ["Our DFT code, r²SCAN+rVV10 single point with density of states, 2 runs (18 atoms, 100 k-points, 8×8×8 k-mesh for the density of states): 51 to 58 s each on 16 vCPUs (AMD EPYC).", "Of these, the runs added for the analysis of the shells (methods run: r²SCAN+rVV10) used 15 vCPU-minutes.", "Of these, the runs added for the analysis of the band edges (methods run: r²SCAN+rVV10) used 14 vCPU-minutes.", "A calculation may also rest on runs that weren't added for it."]}}